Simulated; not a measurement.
{"formula": "YAu2In3", "space_group": "Pmc2_1", "property": "orbital make-up of the electronic states", "method": {"name": "r²SCAN, with Löwdin's projections of the states", "program": "our DFT code", "known_error": "In our tests on 61 crystals, our DFT code and VASP agreed within 0.05 eV on a centre and 1 point on a share nine times in ten, but another choice of orbitals often changes a share by 10 to 60% of itself, and typically moves a centre by 0.1 eV, or by 0.3 for an early metal's d and 0.7 for a metal's p."}, "notes": ["Our DFT code projects the states on free atoms' orbitals, made orthogonal by Löwdin's method, and our own script averages over energy, so counts and shares are approximate.", "A shell's centre is the mean energy of the middle 80% of its filled states, over all its element's atoms, and its marks are the means around their 10% and 90% points. Its count includes its share of the bonds, so a formally empty shell has one too.", "Energies are from the Fermi level, and states are counted down to −12 eV, or −17 for Y 4d, In 5s and In 5p. A shell may have gaps between its marks, so its centre is a mean and needn't be a level. Weight in a distant band can pull a mark far out, and the centre too.", "Densities of states are of both spins, and are converged to about 5%, except beside narrow peaks and in dips. Those at the Fermi level are averaged over about 0.1 eV, so beside a steep edge they take in its tail.", "The rest of the states lies in shells that aren't named, such as most elements' outer s, or in no orbital, as between the atoms. Most metals' empty p shells aren't projected on, so their neighbours' counts and shares take in part of that weight.", "The d shell of Y is wide enough to take in part of the neighbours' states, so its weight in the filled states and at the Fermi level can be too high.", "These states are calculated without spin–orbit coupling, which would split Au 5d and In 5p."], "values": {"filled_shells": {"Y 4d": {"electrons_per_atom": 2.1, "centre_eV": -2.74, "lower_mark_eV": -6.5, "upper_mark_eV": -0.3}, "Au 5d": {"electrons_per_atom": 9.5, "centre_eV": -5.34, "lower_mark_eV": -6.2, "upper_mark_eV": -4.3}, "In 5s": {"electrons_per_atom": 1.2, "centre_eV": -5.76, "lower_mark_eV": -9.0, "upper_mark_eV": -1.7}, "In 5p": {"electrons_per_atom": 2.2, "centre_eV": -3.52, "lower_mark_eV": -7.6, "upper_mark_eV": -0.6}}, "states_at_the_fermi_level_per_eV_per_atom": 0.36, "mean_states_per_eV_per_atom_in_ranges_from_the_fermi_level": {"−1.5 to 0 eV": 0.4, "−0.3 to 0 eV": 0.36, "0 to 0.3 eV": 0.37, "0 to 1.5 eV": 0.48}, "shares_at_the_fermi_level_percent": {"In 5p": 40, "Y 4d": 30, "In 5s": 10, "Au 5d": 6, "the rest": 14}, "states_at_the_fermi_level_per_eV_per_atom_of_its_element": {"Y 4d": 0.65, "Au 5d": 0.067, "In 5s": 0.075, "In 5p": 0.29}}, "structure": {"cell": {"a": 4.366, "b": 8.308, "c": 7.468}, "sites": [["Y", "2a", 0, 0.082, 0], ["Au", "2a", 0, 0.3858, 0.2315], ["Au", "2b", 0.5, 0.115, 0.7156], ["In", "2a", 0, 0.3064, 0.6145], ["In", "2b", 0.5, 0.1984, 0.336], ["In", "2b", 0.5, 0.4075, 0.9394]], "relaxed_in": "r²SCAN", "starting_structure": "a calculated one from the Alexandria database"}, "ground_state": {"method": "r²SCAN", "program": "our DFT code", "energy_above_hull_meV_per_atom": 57, "magnetic_order": "none"}, "notes_on_the_results": {"notes": ["Within 1.5 eV of the Fermi level the density of states, per eV and atom and averaged over about 0.1 eV, is highest (0.67) at +1.20 eV. Within 1.5 eV of the Fermi level it is lowest (0.33) at −0.40 eV."]}, "run_times": {"this_property": ["Our DFT code, r²SCAN single point with density of states (12 atoms, 200 k-points, 1,080-point k-mesh for the density of states): 53 s on 16 vCPUs (AMD EPYC)."]}}